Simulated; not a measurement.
{"series": "A metal's adatom takes a ligand from the terrace and desorbs (the element that it takes: F; the atoms of that element that it already has: 0; its other ligands, which are O atoms: 3; the atoms of that element on the cell's terrace: 1)", "what_changes": "the metal and its face", "about": "These values are gathered from the members' own records, and the series may have further members that aren't given here. A pair of members is compared in the methods that have both. The methods disagree on it if two put it in opposite orders, each by more than any stated margin, and it's otherwise too close to tell if one is within that margin. Signs are counted likewise. A percentage is null where the mean size is within the margin. Agreement between methods doesn't show that they're right.", "quantities": [{"quantity": "the barrier to the ligand's uptake, from the lowest earlier minimum, in eV", "methods_and_checks": [{"for": ["Re on Re(0001)", "Ru on Ru(0001)"], "about": "Plane-wave PAW DFT on slabs in the DFT code, with no zero-point terms. A learned potential proposed the structures, r²SCAN+rVV10 converged them, and any other method is a single point on those. This sort of step hasn't been checked against measurements. In a related check of 14 measured bonds of H, O, Cl and I atoms to metals, r²SCAN+rVV10 overbound by a mean 12% (28% in the four with a halogen), where RPBE erred by 5%. RPBE has no dispersion term, so can put a state that dispersion binds, as it does a large adsorbed molecule, far too high. The methods' agreement is therefore also counted without it. Each member's path starts from just one arrangement. So a difference of several tenths of an eV, or as much as a barrier itself, may only reflect the side from which the ligand comes, or a missed path."}, {"for": ["Ru on Ru(10-10)"], "about": "Plane-wave PAW DFT on slabs in the DFT code, with no zero-point terms. A learned potential proposed the structures, r²SCAN+rVV10 converged them, and any other method is a single point on those. This sort of step hasn't been checked against measurements. In a related check of 14 measured bonds of H, O, Cl and I atoms to metals, r²SCAN+rVV10 overbound by a mean 12% (28% in the four with a halogen), where RPBE erred by 5%. The methods' agreement is therefore also counted without them. Each member's path starts from just one arrangement. So a difference of several tenths of an eV, or as much as a barrier itself, may only reflect the side from which the ligand comes, or a missed path."}], "members": [{"member": "Re on Re(0001)", "note": "Its own record lists a doubt. It counts from a form of the surface 0.28 eV below the prepared one. The barrier counts from before a move of 2.7 Å to the path's start, whose own saddle wasn't located. Its path ends 0.79 eV above the lowest adsorbed product found. ", "r²SCAN+rVV10": 1.34, "rev-vdW-DF2": 1.26, "RPBE": 1.51}, {"member": "Ru on Ru(0001)", "note": "Another ligand's bond also changes on the way, so the path isn't that of this uptake alone. One of its adsorbed product's ligands still sits in a hollow of the terrace."}, {"member": "Ru on Ru(10-10)", "note": "Its own record lists a doubt. It counts from a form of the surface 0.12 eV below the prepared one.", "r²SCAN+rVV10": 0.32, "rev-vdW-DF2": 0.29, "RPBE": 0.29}], "agreement": {"margin": 0.03, "rev-vdW-DF2 against r²SCAN+rVV10": {"on_each_member's_sign": {"agree": 2, "disagree": 0}, "on_each_pair's_order": {"agree": 1, "disagree": 0}, "mean_difference": -0.055, "mean_absolute_difference_as_percent_of_the_mean_size": 6.6, "mean_absolute_difference_in_changes_between_members_as_percent_of_their_mean_size": 4.9}, "RPBE against r²SCAN+rVV10": {"on_each_member's_sign": {"agree": 2, "disagree": 0}, "on_each_pair's_order": {"agree": 1, "disagree": 0}, "mean_difference": 0.07, "mean_absolute_difference_as_percent_of_the_mean_size": 12.0, "mean_absolute_difference_in_changes_between_members_as_percent_of_their_mean_size": 19.6}}}, {"quantity": "the reaction energy of the ligand's uptake, to the lowest adsorbed product found, in eV", "methods_and_checks": [{"for": ["Re on Re(0001)", "Ru on Ru(0001)"], "about": "Plane-wave PAW DFT on slabs in the DFT code, with no zero-point terms. A learned potential proposed the structures, r²SCAN+rVV10 converged them, and any other method is a single point on those. This sort of step hasn't been checked against measurements. In a related check of 14 measured bonds of H, O, Cl and I atoms to metals, r²SCAN+rVV10 overbound by a mean 12% (28% in the four with a halogen), where RPBE erred by 5%. RPBE has no dispersion term, so can put a state that dispersion binds, as it does a large adsorbed molecule, far too high. The methods' agreement is therefore also counted without it."}, {"for": ["Ru on Ru(10-10)"], "about": "Plane-wave PAW DFT on slabs in the DFT code, with no zero-point terms. A learned potential proposed the structures, r²SCAN+rVV10 converged them, and any other method is a single point on those. This sort of step hasn't been checked against measurements. In a related check of 14 measured bonds of H, O, Cl and I atoms to metals, r²SCAN+rVV10 overbound by a mean 12% (28% in the four with a halogen), where RPBE erred by 5%. The methods' agreement is therefore also counted without them."}], "members": [{"member": "Re on Re(0001)", "note": "Its own record lists a doubt. It counts from a form of the surface 0.28 eV below the prepared one.", "r²SCAN+rVV10": 0.53, "rev-vdW-DF2": 0.35, "RPBE": 0.17}, {"member": "Ru on Ru(0001)", "note": "Its own record lists a doubt. One of its adsorbed product's ligands still sits in a hollow of the terrace.", "r²SCAN+rVV10": 0.33, "rev-vdW-DF2": 0.29, "RPBE": 0.46}, {"member": "Ru on Ru(10-10)", "note": "Its own record lists a doubt. It counts from a form of the surface 0.12 eV below the prepared one.", "r²SCAN+rVV10": 0.03, "rev-vdW-DF2": 0.11, "RPBE": 0.19}], "agreement": {"margin": 0.03, "rev-vdW-DF2 against r²SCAN+rVV10": {"on_each_member's_sign": {"agree": 2, "disagree": 0, "too_close_to_tell": 1}, "on_each_pair's_order": {"agree": 3, "disagree": 0}, "mean_difference": -0.0467, "mean_absolute_difference_as_percent_of_the_mean_size": 33.7, "mean_absolute_difference_in_changes_between_members_as_percent_of_their_mean_size": 52.0}, "RPBE against r²SCAN+rVV10": {"on_each_member's_sign": {"agree": 2, "disagree": 0, "too_close_to_tell": 1}, "on_each_pair's_order": {"agree": 1, "disagree": 1, "too_close_to_tell": 1}, "mean_difference": -0.0233, "mean_absolute_difference_as_percent_of_the_mean_size": 73.0, "mean_absolute_difference_in_changes_between_members_as_percent_of_their_mean_size": 104.0}}}, {"quantity": "the desorption energy of the lowest adsorbed product found, in eV", "methods_and_checks": [{"for": ["Re on Re(0001)", "Ru on Ru(0001)"], "about": "Plane-wave PAW DFT on slabs in the DFT code, with no zero-point terms. A learned potential proposed the structures, r²SCAN+rVV10 converged them, and any other method is a single point on those. This sort of step hasn't been checked against measurements. In a related check of 14 measured bonds of H, O, Cl and I atoms to metals, r²SCAN+rVV10 overbound by a mean 12% (28% in the four with a halogen), where RPBE erred by 5%. RPBE has no dispersion term, so can put a state that dispersion binds, as it does a large adsorbed molecule, far too high. The methods' agreement is therefore also counted without it."}, {"for": ["Ru on Ru(10-10)"], "about": "Plane-wave PAW DFT on slabs in the DFT code, with no zero-point terms. A learned potential proposed the structures, r²SCAN+rVV10 converged them, and any other method is a single point on those. This sort of step hasn't been checked against measurements. In a related check of 14 measured bonds of H, O, Cl and I atoms to metals, r²SCAN+rVV10 overbound by a mean 12% (28% in the four with a halogen), where RPBE erred by 5%. The methods' agreement is therefore also counted without them."}], "members": [{"member": "Re on Re(0001)", "note": "Its own record lists a doubt.", "r²SCAN+rVV10": 3.22, "rev-vdW-DF2": 2.7, "RPBE": 1.4}, {"member": "Ru on Ru(0001)", "note": "Its own record lists a doubt. One of its adsorbed product's ligands still sits in a hollow of the terrace.", "r²SCAN+rVV10": 5.73, "rev-vdW-DF2": 5.09, "RPBE": 3.26}, {"member": "Ru on Ru(10-10)", "note": "Its own record lists a doubt.", "r²SCAN+rVV10": 7.67, "rev-vdW-DF2": 7.12, "RPBE": 5.23}], "agreement": {"margin": 0.03, "all methods but RPBE": {"on_each_member's_sign": {"agree": 3, "disagree": 0}, "on_each_pair's_order": {"agree": 3, "disagree": 0}}, "all methods": {"on_each_member's_sign": {"agree": 3, "disagree": 0}, "on_each_pair's_order": {"agree": 3, "disagree": 0}}, "rev-vdW-DF2 against r²SCAN+rVV10": {"on_each_member's_sign": {"agree": 3, "disagree": 0}, "on_each_pair's_order": {"agree": 3, "disagree": 0}, "mean_difference": -0.57, "mean_absolute_difference_as_percent_of_the_mean_size": 10.3, "mean_absolute_difference_in_changes_between_members_as_percent_of_their_mean_size": 2.7}, "RPBE against r²SCAN+rVV10": {"on_each_member's_sign": {"agree": 3, "disagree": 0}, "on_each_pair's_order": {"agree": 3, "disagree": 0}, "mean_difference": -2.24, "mean_absolute_difference_as_percent_of_the_mean_size": 40.5, "mean_absolute_difference_in_changes_between_members_as_percent_of_their_mean_size": 14.6}}}, {"quantity": "the reaction energy, to the product in the gas, in eV", "methods_and_checks": [{"for": ["Re on Re(0001)", "Ru on Ru(0001)"], "about": "Plane-wave PAW DFT on slabs in the DFT code, with no zero-point terms. A learned potential proposed the structures, r²SCAN+rVV10 converged them, and any other method is a single point on those. This sort of step hasn't been checked against measurements. In a related check of 14 measured bonds of H, O, Cl and I atoms to metals, r²SCAN+rVV10 overbound by a mean 12% (28% in the four with a halogen), where RPBE erred by 5%. RPBE has no dispersion term, so can put a state that dispersion binds, as it does a large adsorbed molecule, far too high. The methods' agreement is therefore also counted without it."}, {"for": ["Ru on Ru(10-10)"], "about": "Plane-wave PAW DFT on slabs in the DFT code, with no zero-point terms. A learned potential proposed the structures, r²SCAN+rVV10 converged them, and any other method is a single point on those. This sort of step hasn't been checked against measurements. In a related check of 14 measured bonds of H, O, Cl and I atoms to metals, r²SCAN+rVV10 overbound by a mean 12% (28% in the four with a halogen), where RPBE erred by 5%. The methods' agreement is therefore also counted without them."}], "members": [{"member": "Re on Re(0001)", "note": "Its own record lists a doubt. It counts from a form of the surface 0.28 eV below the prepared one.", "r²SCAN+rVV10": 3.76, "rev-vdW-DF2": 3.05, "RPBE": 1.57}, {"member": "Ru on Ru(0001)", "note": "Its own record lists a doubt. One of its adsorbed product's ligands still sits in a hollow of the terrace.", "r²SCAN+rVV10": 6.06, "rev-vdW-DF2": 5.38, "RPBE": 3.72}, {"member": "Ru on Ru(10-10)", "note": "Its own record lists a doubt. It counts from a form of the surface 0.12 eV below the prepared one.", "r²SCAN+rVV10": 7.7, "rev-vdW-DF2": 7.24, "RPBE": 5.42}], "agreement": {"margin": 0.03, "all methods but RPBE": {"on_each_member's_sign": {"agree": 3, "disagree": 0}, "on_each_pair's_order": {"agree": 3, "disagree": 0}}, "all methods": {"on_each_member's_sign": {"agree": 3, "disagree": 0}, "on_each_pair's_order": {"agree": 3, "disagree": 0}}, "rev-vdW-DF2 against r²SCAN+rVV10": {"on_each_member's_sign": {"agree": 3, "disagree": 0}, "on_each_pair's_order": {"agree": 3, "disagree": 0}, "mean_difference": -0.617, "mean_absolute_difference_as_percent_of_the_mean_size": 10.6, "mean_absolute_difference_in_changes_between_members_as_percent_of_their_mean_size": 6.3}, "RPBE against r²SCAN+rVV10": {"on_each_member's_sign": {"agree": 3, "disagree": 0}, "on_each_pair's_order": {"agree": 3, "disagree": 0}, "mean_difference": -2.27, "mean_absolute_difference_as_percent_of_the_mean_size": 38.9, "mean_absolute_difference_in_changes_between_members_as_percent_of_their_mean_size": 3.8}}}]}